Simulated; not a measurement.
{"formula": "K2B6H6", "space_group": "Fm-3m", "property": "Seebeck coefficient against doping and temperature", "of": {"carriers": "electrons"}, "method": {"name": "Boltzmann equation at a constant relaxation time, on HSE06's bands with spin–orbit coupling, as our own script fitted them to its levels and r²SCAN's", "program": "The DFT code and BoltzTraP2 26.3.1", "known_error": "In our only tests with gaps over 1 eV in r²SCAN, on three oxides and TiCoSb, whose gaps reach 2.2 eV, it fell short of all 14 measured coefficients, typically by a third."}, "notes": ["BoltzTraP2 interpolated the bands from 95 k-points that symmetry leaves distinct, and misses further points near the edges by about 2 meV.", "Each mass is that of one parabolic band with as many electrons and the same conductivity or Seebeck coefficient.", "While one sign of carrier conducts, the coefficient depends on how the relaxation time changes with energy, and not on its length. The second set of values has scattering in proportion to the density of states, which in doped crystals missed measurements by more, nearly always falling short, and sometimes had the wrong sign.", "Doping only moves the Fermi level in the static crystal's bands, which is crude at 10²¹ per cm³. Phonon drag and polarons are left out, and whether the crystal can be so doped or so heated isn't calculated.", "The remaining notes are on the crystal's structure and ground state.", "The gap in r²SCAN is typically 20 to 30% too narrow, by our tests."], "values": {"net_doping_per_cm3": [1e+18, 1e+19, 1e+20, 1e+21], "seebeck_coefficient_microvolt_per_K": {"300 K": [-602, -404, -216, -93], "600 K": [-729, -531, -337, -175], "900 K": [-804, -606, -410, -227]}, "seebeck_coefficient_with_scattering_by_density_of_states_microvolt_per_K": {"300 K": [-538, -341, -156, -18], "600 K": [-638, -440, -246, -85], "900 K": [-718, -520, -325, -156]}, "conductivity_over_relaxation_time_1e18_per_ohm_m_s": {"300 K": [0.025, 0.25, 2.4, 20], "600 K": [0.02, 0.2, 2.0, 17], "900 K": [0.017, 0.17, 1.7, 16]}, "fermi_level_above_the_conduction_band_bottom_eV": {"300 K": [-0.12, -0.06, 0.01, 0.13], "600 K": [-0.3, -0.18, -0.06, 0.09], "900 K": [-0.52, -0.34, -0.16, 0.04]}, "conductivity_mass_in_electron_masses": {"300 K": [1.1, 1.1, 1.2, 1.4], "600 K": [1.4, 1.4, 1.4, 1.6], "900 K": [1.6, 1.6, 1.7, 1.8]}, "seebeck_mass_in_electron_masses": {"300 K": [2.3, 2.3, 2.4, 3.3], "600 K": [3.1, 3.1, 3.2, 3.9], "900 K": [3.7, 3.7, 3.7, 4.0]}, "highest_power_factor_over_relaxation_time_1e10_W_per_m_K2_s": {"300 K": 17, "600 K": 53, "900 K": 82}, "doping_at_that_power_factor_per_cm3": {"300 K": 1e+21, "600 K": 1e+21, "900 K": 1e+21}, "seebeck_coefficient_at_that_power_factor_microvolt_per_K": {"300 K": -93, "600 K": -175, "900 K": -227}, "with_a_coefficient_of_at_least_100_microvolt_per_K": {"highest_power_factor_over_relaxation_time_1e10_W_per_m_K2_s": {"300 K": 15}, "doping_at_that_power_factor_per_cm3": {"300 K": 7e+20}, "seebeck_coefficient_at_that_power_factor_microvolt_per_K": {"300 K": -101}}, "gap_of_these_bands_eV": 6.02}, "structure": {"cell": {"a": 8.782}, "sites": [["K", "8c", 0.25, 0.25, 0.25], ["B", "24e", 0.1387, 0, 0], ["H", "24e", 0.2755, 0, 0]], "relaxed_in": "r²SCAN", "starting_structure": "a measured one from the Crystallography Open Database"}, "ground_state": {"method": "r²SCAN", "program": "dft", "energy_above_hull_meV_per_atom": 33, "magnetic_order": "none"}, "notes_on_the_results": {"notes": ["The bands are r²SCAN's, corrected by a fit to HSE06's own levels at 52 k-points. Near the edges the fit misses a point that is left out of it by about 1 meV, on average.", "The bands have a gap of 6.02 eV, against a gap of 5.32 eV in r²SCAN with spin–orbit coupling.", "Within 0.3 eV of their bottom, the conduction bands have minima at X (3 valleys), at Γ (one valley, 0.18 eV higher) and at L (4 valleys, 0.29 eV higher). Valleys with a barrier of under 15 meV between them count as one.", "The highest power factor is sought among the dopings of 10¹⁷ to 10²¹ per cm³ that give the coefficient the carriers' own sign, and leave the Fermi level within 0.5 eV of the gap. At 300, 600 and 900 K it is still rising at one of those limits. At 300 K its coefficient is under 100 μV/K in size, so the carriers' own conduction of heat would leave a poor thermoelectric."]}, "run_times": {"this_property": ["r²SCAN+SOC single point with band energies, 3 runs (14 atoms, 4×4×4 k-mesh): from 7 s (bands at 16 k-points) to 9 s (bands at 29 k-points) on 16 vCPUs (Intel Xeon), summing to 24 s.", "r²SCAN+SOC single point with band energies, 2 runs (14 atoms, 4×4×4 k-mesh): 9 s (bands at 7 k-points) and 12 s (bands at 4 k-points) on 4 vCPUs (Intel Xeon).", "Gaussian-process model of a hybrid's correction to the bands, 3 runs: 1 s each on 4 vCPUs (AMD EPYC), summing to 3 s.", "HSE06+SOC single point with band energies, 2 runs (14 atoms, 3×3×3 k-mesh, light settings): 46 s (bands at 20 k-points) and 58 s (bands at 28 k-points) on 16 vCPUs (Intel Xeon).", "BoltzTraP2, band interpolation and Boltzmann transport (14 atoms, 7 bands, 95 irreducible k-points): 7 s on 4 vCPUs (AMD EPYC).", "BoltzTraP2, band interpolation and search for valleys (14 atoms, 7 bands, 95 irreducible k-points): 4 s on 4 vCPUs (AMD EPYC).", "Together these used 36 vCPU-minutes."]}}